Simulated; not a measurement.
{"material": "amorphous Zn₀.₇Ti₀.₃O₁.₃ on 4H-SiC", "family": "amorphous insulators on GaN and silicon carbide", "design": {"channel": "4H-SiC", "host": "Zn", "guest": "Ti", "share": 0.3, "nitrogen": 0}, "what": "band alignment of amorphous Zn₀.₇Ti₀.₃O₁.₃ on 4H-SiC(0001)", "method": "The line-up is the mean of 10 stacks in r²SCAN, and the insulator's edges are the median of 6 vibrating cells in dielectric-dependent PBE0. All were quenched with the learned potential PET-MAD. The channel's edges are HSE06's, with spin–orbit coupling. The code is our DFT code, but for the channel's lattice and spin–orbit shift and the permittivity, which are VASP's. The interfaces are abrupt, with no interlayer. A stack has a gap if r²SCAN gives it over 0.3 eV at its one k-point. The others are averaged in, and the barriers are unsound if they are the majority. The optical permittivity is from r²SCAN in VASP.", "check_against_measurements": {"summary": "Barriers for holes were compared with 18 photoemission values from three groups, mostly of simple oxides on GaN. A change of insulator within one group's values was 0.63 eV off, against 1.03 eV for predicting no change, but among the metal oxides alone it was hardly better than predicting no change. Barriers for electrons failed the same check (1.6 eV off, no better than no change), and oxynitrides, the interface's own dipole and the other properties are unchecked.", "properties": {"barrier for holes": {"bar": "missed, with an error in a change of 0.63 eV, where 0.5 was allowed and predicting no change gives 1.03", "least_change_taken_as_resolved": "0.65 eV"}}, "failed": {"barrier for electrons": "an error in a change of 1.63 eV, against a bar of 0.50 and 1.60 for predicting no change"}}, "known_limit": "Against 12 measured cases on GaN and SiC, ten of this method's conduction edges were within about 0.8 eV, as often high as low. MgO's was about 3 eV too low, and that of an oxide of Al and Ti 1.5 eV too high. So a change in the barrier for electrons between insulators was no better than predicting none.", "caveats": ["By our own rule, a cell is partly crystallised if its cations' strongest Bragg peak is over half a perfect crystal's. Glassy ones have 0.15 to 0.4 of it, and some lie between.", "The hybrid's gaps of these glasses can miss those of real films by about 2 eV either way. Silica's is 9.9 eV against a measured 8.9 (Afanas'ev and Stesmans, 2000), and MgO's barriers on GaN are 2.3 eV for holes and 0.1 for electrons, against a measured 1.2 and 2.8 (Supardan and colleagues, 2019)."], "percent_of_stacks_with_a_gap": 100.0, "channel_gap_ev": 3.137, "values": {"electron_barrier_ev": -0.556, "hole_barrier_ev": 1.847, "insulator_gap_ev": 4.428, "density_g_cm3": 4.759, "optical_permittivity": 4.25}, "standard_errors_of_sampling": {"electron_barrier_ev": 0.09, "hole_barrier_ev": 0.084, "insulator_gap_ev": 0.09, "density_g_cm3": 0.044, "optical_permittivity": 0.056}, "partly_crystallised_but_counted_with_the_rest": {"stacks": "0 of 10", "cells_of_the_glass": "0 of 6"}, "definitions": "The barrier for holes is the channel's valence edge less the insulator's, and that for electrons is the insulator's conduction edge less the channel's. By our own rule, the glass's valence edge passes over one filled level for every 20 anions, which in oxides usually puts it 0.2 to 0.7 eV under the highest, and with nitrogen can put it further. Its conduction edge passes over up to as many empty levels that are spread over fewer than ten atoms.", "run_times": ["r²SCAN and HSE06 on the channel's crystal in our DFT code (8 atoms): 8 s on 16 vCPUs (Intel Xeon).", "melt, quench and vibrations of the glass with PET-MAD, 6 runs (124 atoms): 2,600 to 3,142 s each on 4 vCPUs (AMD EPYC).", "r²SCAN relaxation of the glass in our DFT code, 6 runs (124 atoms): 195 to 1,601 s each on 16 vCPUs (AMD EPYC, Intel Xeon).", "levels of the glass in our DFT code, once with HSE06 and twice with dielectric-dependent PBE0, 6 runs (124 atoms): 443 to 730 s each on 16 vCPUs (AMD EPYC, Intel Xeon).", "melt and quench of the insulator on the channel with PET-MAD, 10 runs (295 atoms): 630 to 1,746 s each on 16 vCPUs (AMD EPYC, Intel Xeon).", "r²SCAN relaxation of the stack in our DFT code, 10 runs (391 atoms): 179 to 427 s each on 16 vCPUs (AMD EPYC, Intel Xeon)."]}